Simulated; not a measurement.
{"formula": "NH4CaCl3", "space_group": "Pmc2_1", "property": "effective masses", "method": {"name": "r²SCAN without spin–orbit coupling or phonons, as the bare bands' conductivity masses, averaged over each edge's carriers at 300 K", "program": "The DFT code and BoltzTraP2 26.3.1", "known_error": "We have no test on bands as narrow as its holes', whose masses depend strongly on the functional, and whose real carriers often hop as small polarons, while in our tests the electrons' masses of 12 semiconductors were 8% off HSE06's."}, "notes": ["A carrier's mass is the harmonic mean over directions.", "The distance to the next band is the least at one k-point, among the states within 0.1 eV of the edge.", "The remaining notes are on the crystal's structure and ground state.", "The gap in r²SCAN is typically 20 to 30% too narrow, by our tests."], "structure": {"cell": {"a": 5.451, "b": 7.391, "c": 7.371}, "sites": [["Ca", "2a", 0, 0.2504, 0], ["N", "2b", 0.5, 0.2745, 0.4932], ["H", "2b", 0.5, 0.2578, 0.3549], ["H", "2b", 0.5, 0.4111, 0.5185], ["H", "4c", 0.3444, 0.217, 0.5473], ["Cl", "2a", 0, 0.0764, 0.6729], ["Cl", "2a", 0, 0.4381, 0.3125], ["Cl", "2b", 0.5, 0.258, 0.021]], "relaxed_in": "r²SCAN", "starting_structure": "a calculated one from the Alexandria database"}, "values": {"electron_mass_mₑ": 0.46, "electron_density_of_states_mass_mₑ": 0.45, "effective_density_of_conduction_states_at_300_K_per_cm3": 7.6e+18, "conduction_bottom_at": "Γ", "distance_to_the_next_conduction_band_eV": 0.49, "hole_mass_mₑ": 3.6, "hole_masses_by_direction_mₑ": {"along c": 1.3, "along a": 35, "along b": 39}, "hole_density_of_states_mass_mₑ": 8.1, "effective_density_of_valence_states_at_300_K_per_cm3": 5.8e+20, "valence_top_at": "Γ", "distance_to_the_next_valence_band_eV": 0.01}, "ground_state": {"method": "r²SCAN", "program": "dft", "energy_above_hull_meV_per_atom": 0, "magnetic_order": "none"}, "run_times": {"this_property": ["r²SCAN single point with band energies, 5 runs (18 atoms, 45 k-points): from 7 s (bands at 39 k-points) to 19 s (bands at 320 k-points) on 16 vCPUs (AMD EPYC), summing to 72 s.", "r²SCAN single point with band energies (18 atoms, 45 k-points, bands at 29 k-points): 13 s on 4 vCPUs (AMD EPYC).", "BoltzTraP2, band interpolation and Boltzmann transport (18 atoms, 7 bands, 507 irreducible k-points): 13 s on 4 vCPUs (AMD EPYC).", "Together these used 21 vCPU-minutes."]}}